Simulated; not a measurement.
{"formula": "AgBi(IO3)4", "space_group": "Cc", "property": "orbital make-up of the electronic states", "method": {"name": "r²SCAN+rVV10, with Löwdin's projections of the states", "program": "our DFT code", "known_error": "In our tests on 61 crystals, our DFT code and VASP agreed within 0.05 eV on a centre and 1 point on a share nine times in ten, but another choice of orbitals often changes a share by 10 to 60% of itself, and typically moves a centre by 0.1 eV, or by 0.3 for an early metal's d and 0.7 for a metal's p."}, "notes": ["Our DFT code projects the states on free atoms' orbitals, made orthogonal by Löwdin's method, and our own script averages over energy, so counts and shares are approximate.", "A shell's centre is the mean energy of the middle 80% of its filled states, over all its element's atoms, and its marks are the means around their 10% and 90% points. Its count includes its share of the bonds, so a formally empty shell has one too.", "What a shell has below the lowest energy that is counted, as in the 2s bands of N, O and F, is left out, so its count can be short.", "Energies are from the valence-band top, and states are counted down to −12 eV, or −17 for Bi 6s. A shell may have gaps between its marks, so its centre is a mean and needn't be a level. Weight in a distant band can pull a mark far out, and the centre too.", "The shares of the highest filled and the lowest empty state are means over any states that are degenerate with them. Those within 0.3 eV can differ, since a flatter band nearby can outweigh that state.", "The rest of the states lies in shells that aren't named, such as most elements' outer s, or in no orbital, as between the atoms. Most metals' empty p shells aren't projected on, so their neighbours' counts and shares take in part of that weight.", "These states are calculated without spin–orbit coupling, which would split Bi 6p and I 5p.", "The remaining notes are on the crystal's structure and ground state.", "r²SCAN+rVV10 puts Cu's and Ag's filled d levels too high, so such a compound's gap is typically 0.8 to 1.5 eV too narrow, and can close.", "With spin–orbit coupling a gap in r²SCAN+rVV10 is usually too narrow, so it needn't be nearer the real one than the gap without."], "caution": "The crystal's structure or ground state is in some doubt; see the notes after the results.", "structure": {"cell": {"a": 31.403, "b": 5.536, "c": 12.727, "beta": 90.45}, "sites": [["Ag", "4a", 0.0009, 0.208, -0.0019], ["Ag", "4a", 0.0731, 0.2627, 0.4135], ["Bi", "4a", 0.1163, 0.2848, 0.1171], ["Bi", "4a", 0.4107, 0.1911, 0.1175], ["I", "4a", 0.0298, 0.2471, 0.6617], ["I", "4a", 0.1359, 0.199, 0.827], ["I", "4a", 0.1937, 0.2446, 0.5238], ["I", "4a", 0.2325, 0.3078, 0.254], ["I", "4a", 0.2932, 0.1843, 0.9876], ["I", "4a", 0.3323, 0.2592, 0.7189], ["I", "4a", 0.3914, 0.296, 0.4105], ["I", "4a", 0.4719, 0.2058, 0.8203], ["O", "4a", 0.0093, 0.0449, 0.3126], ["O", "4a", 0.0117, 0.4926, 0.8667], ["O", "4a", 0.0524, 0.4727, 0.5708], ["O", "4a", 0.0582, 0.0085, 0.105], ["O", "4a", 0.0991, 0.39, 0.75], ["O", "4a", 0.1023, 0.1668, 0.9424], ["O", "4a", 0.1169, 0.096, 0.2826], ["O", "4a", 0.1475, 0.435, 0.4885], ["O", "4a", 0.1666, 0.0537, 0.6199], ["O", "4a", 0.1853, 0.443, 0.1922], ["O", "4a", 0.1907, 0.0424, 0.4111], ["O", "4a", 0.2336, 0.4913, 0.3716], ["O", "4a", 0.2563, 0.0176, 0.0698], ["O", "4a", 0.2714, 0.4664, 0.1748], ["O", "4a", 0.2908, 0.0042, 0.8692], ["O", "4a", 0.3359, 0.4477, 0.8361], ["O", "4a", 0.3418, 0.0531, 0.0439], ["O", "4a", 0.3602, 0.4503, 0.6256], ["O", "4a", 0.3772, 0.0585, 0.7526], ["O", "4a", 0.4118, 0.4263, 0.9661], ["O", "4a", 0.4243, 0.333, 0.294], ["O", "4a", 0.4284, 0.092, 0.4809], ["O", "4a", 0.4694, 0.1066, 0.6828], ["O", "4a", 0.4819, 0.3322, 0.0835]], "relaxed_in": "r²SCAN+rVV10", "starting_structure": "a calculated one from the Materials Project"}, "values": {"filled_shells": {"Ag 4d": {"electrons_per_atom": 9.9, "centre_eV": -1.11, "lower_mark_eV": -2.9, "upper_mark_eV": -0.2}, "Bi 6s": {"electrons_per_atom": 1.9, "centre_eV": -8.5, "lower_mark_eV": -11.9, "upper_mark_eV": -1.5}, "Bi 6p": {"electrons_per_atom": 1.1, "centre_eV": -5.16, "lower_mark_eV": -7.2, "upper_mark_eV": -2.6}, "I 5p": {"electrons_per_atom": 2.2, "centre_eV": -5.96, "lower_mark_eV": -7.4, "upper_mark_eV": -2.8}, "O 2p": {"electrons_per_atom": 4.9, "centre_eV": -3.34, "lower_mark_eV": -6.6, "upper_mark_eV": -1.5}}, "shares_within_0.3_eV_of_the_valence_band_top_percent": {"Ag 4d": 62, "O 2p": 31, "I 5p": 2, "Bi 6s": 1, "the rest": 3}, "shares_within_0.3_eV_of_the_conduction_band_bottom_percent": {"I 5p": 51, "O 2p": 29, "Bi 6p": 4, "Ag 4d": 1, "the rest": 15}, "shares_of_the_highest_filled_state_percent": {"Ag 4d": 62, "O 2p": 33, "I 5p": 1, "the rest": 3}, "shares_of_the_lowest_empty_state_percent": {"I 5p": 52, "O 2p": 28, "Bi 6p": 3, "the rest": 15}}, "ground_state": {"method": "r²SCAN+rVV10", "program": "our DFT code", "energy_above_hull_meV_per_atom": 3, "magnetic_order": "none"}, "notes_on_the_results": {"notes": ["The remaining notes are on the crystal's structure and ground state.", "The ground state's band edges weren't searched for again with spin–orbit coupling, so its gap with that may be too wide."]}, "run_times": {"this_property": ["Our DFT code, r²SCAN+rVV10 single point with density of states (72 atoms, 75 k-points, 500-point k-mesh for the density of states): 54 min on 16 vCPUs (Intel Xeon)."]}}